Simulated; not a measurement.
{"formula": "KNaPrNbO5", "space_group": "P4/nmm", "property": "phonon spectrum", "method": {"name": "harmonic phonons by finite displacements in r²SCAN", "program": "Our DFT code for the forces and phonopy 4.13 for the interpolation, with our own scripts for the force constants and sums", "known_error": "In our tests of r²SCAN on insulators without moments, the highest optical frequency at Γ, without any longitudinal shift, was typically 1.3% from the measured one (91 crystals) and the entropy at 298 K 1.2% (62), with nine in ten within about 6 and 4%, but one soft polar mode was 30% too low."}, "notes": ["The force constants are from frozen waves at 8 distinct wavevectors, on a superlattice that is at least 16 Å across.", "The LO–TO splitting is from Born charges and ε∞ found by perturbation theory in our DFT code with r²SCAN.", "The optical frequencies at Γ are without the shift of the longitudinal modes.", "The sums over the modes are given whether or not the crystal survives to each temperature, and leave out anharmonicity and thermal expansion.", "The sums also lack the part of the 4f electrons that are held in the core.", "An instability between the calculated wavevectors could be missed, as could a weak one to a uniform strain.", "The Debye temperature is that of a Debye spectrum with the same mean frequency, and can lie far from the usual one, which rests on the sound waves.", "The dispersion's lines are in the reciprocal axes of the conventional cell, and run from Γ up to the wave that doubles the primitive cell. A point with * is interpolated, which is least sure for the lowest branches, and can make a real mode imaginary. At ζ = 0 the longitudinal modes have their shift for that direction.", "Our tests of these vibrations against measurement had no crystal with a partly filled 4f shell in the core.", "The remaining notes are on the crystal's structure and ground state.", "Pr is calculated as trivalent, with its 4f electrons held in the core, so their moment and levels are left out. Its PAW file is pslibrary's, regenerated with an added f projector that was set by agreement with VASP.", "Pr's filled 4f level can really lie above the anions' bands, and narrow the gap greatly.", "The gap in r²SCAN is usually too narrow, unless a real 4f level lies inside it."], "values": {"has_imaginary_modes": false, "highest_frequency_cm-1": 853, "optical_frequencies_at_gamma_cm-1": [66, 77, 95, 95, 101, 101, 120, 123, 123, 151, 151, 156, 156, 164, 166, 179, 179, 188, 188, 188, 207, 241, 244, 244, 248, 255, 262, 262, 265, 286, 286, 346, 346, 364, 364, 398, 399, 399, 429, 481, 486, 525, 550, 572, 572, 584, 584, 711, 730, 811, 811], "highest_longitudinal_frequency_at_gamma_cm-1": 853, "frequencies_at_zone_boundary_cm-1": {"M": [35, 35, 86, 86, 100, 100, 114, 114, 116, 116, 141, 141, 150, 150, 153, 153, 169, 169, 174, 174, 200, 200, 240, 240, 248, 248, 266, 266, 276, 276, 276, 276, 277, 277, 370, 370, 385, 385, 397, 397, 468, 468, 473, 473, 557, 557, 592, 592, 625, 625, 697, 697, 805, 805], "Z": [42, 42, 71, 71, 74, 77, 102, 104, 104, 117, 120, 120, 151, 151, 151, 151, 167, 167, 170, 170, 175, 203, 203, 218, 247, 247, 252, 255, 256, 256, 260, 264, 302, 302, 334, 334, 369, 369, 397, 397, 436, 439, 482, 486, 526, 549, 573, 573, 583, 583, 733, 741, 812, 853], "A": [59, 59, 59, 59, 101, 101, 114, 114, 116, 116, 128, 128, 141, 141, 156, 156, 163, 163, 194, 194, 216, 216, 230, 230, 239, 239, 253, 253, 277, 277, 286, 286, 302, 302, 365, 365, 369, 369, 409, 409, 468, 468, 471, 471, 560, 560, 588, 588, 622, 622, 696, 696, 807, 807], "R": [60, 60, 77, 77, 84, 84, 98, 98, 114, 114, 119, 119, 151, 151, 168, 168, 181, 181, 189, 189, 207, 207, 215, 215, 235, 235, 250, 250, 253, 253, 264, 264, 324, 324, 347, 347, 375, 375, 390, 390, 444, 444, 511, 511, 528, 528, 551, 551, 639, 639, 716, 716, 813, 813], "X": [62, 62, 67, 67, 78, 78, 111, 111, 116, 116, 129, 129, 155, 155, 158, 158, 181, 181, 184, 184, 208, 208, 224, 224, 245, 245, 249, 249, 252, 252, 253, 253, 322, 322, 329, 329, 376, 376, 397, 397, 445, 445, 509, 509, 528, 528, 551, 551, 664, 664, 709, 709, 808, 808]}, "dispersion_cm-1": {"(ζ, 0, 0)": {"ζ = 0": [0, 0, 0, 66, 77, 95, 95, 101, 102, 121, 123, 123, 151, 151, 156, 164, 166, 178, 179, 183, 188, 188, 188, 207, 241, 244, 248, 255, 255, 263, 263, 265, 286, 295, 346, 346, 364, 398, 399, 399, 429, 453, 481, 486, 525, 550, 572, 584, 584, 685, 711, 730, 811, 811], "ζ = 1/4*": [38, 39, 65, 66, 81, 89, 104, 105, 111, 114, 122, 123, 151, 158, 162, 162, 172, 181, 182, 190, 195, 198, 204, 209, 237, 242, 245, 251, 256, 259, 260, 267, 303, 304, 343, 343, 366, 380, 391, 418, 426, 453, 488, 499, 531, 534, 563, 572, 618, 684, 709, 721, 809, 810], "ζ = 1/2": [62, 62, 67, 67, 78, 78, 111, 111, 116, 116, 129, 129, 155, 155, 158, 158, 181, 181, 184, 184, 208, 208, 224, 224, 245, 245, 249, 249, 252, 252, 253, 253, 322, 322, 329, 329, 376, 376, 397, 397, 445, 445, 509, 509, 528, 528, 551, 551, 664, 664, 709, 709, 808, 808]}, "(ζ, ζ, 0)": {"ζ = 0": [0, 0, 0, 66, 77, 95, 95, 101, 102, 121, 123, 123, 151, 151, 156, 164, 166, 178, 179, 183, 188, 188, 188, 207, 241, 244, 248, 255, 255, 263, 263, 265, 286, 295, 346, 346, 364, 398, 399, 399, 429, 453, 481, 486, 525, 550, 572, 584, 584, 685, 711, 730, 811, 811], "ζ = 1/4": [50, 60, 60, 72, 101, 102, 102, 104, 110, 112, 117, 124, 154, 155, 157, 158, 176, 177, 188, 190, 193, 219, 221, 225, 227, 243, 244, 250, 261, 262, 265, 271, 281, 312, 331, 368, 368, 380, 411, 411, 422, 466, 476, 511, 517, 544, 565, 600, 608, 669, 706, 714, 807, 808], "ζ = 1/2": [35, 35, 86, 86, 100, 100, 114, 114, 116, 116, 141, 141, 150, 150, 153, 153, 169, 169, 174, 174, 200, 200, 240, 240, 248, 248, 266, 266, 276, 276, 276, 276, 277, 277, 370, 370, 385, 385, 397, 397, 468, 468, 473, 473, 557, 557, 592, 592, 625, 625, 697, 697, 805, 805]}, "(0, 0, ζ)": {"ζ = 0": [0, 0, 0, 66, 95, 95, 101, 101, 113, 121, 123, 123, 151, 151, 156, 156, 164, 166, 179, 179, 188, 188, 188, 214, 241, 244, 244, 255, 263, 263, 265, 272, 286, 286, 346, 346, 364, 364, 399, 399, 429, 446, 481, 486, 525, 550, 572, 572, 584, 584, 730, 745, 811, 853], "ζ = 1/4*": [26, 26, 48, 70, 83, 83, 104, 104, 110, 119, 121, 121, 151, 151, 153, 153, 166, 166, 172, 172, 184, 198, 198, 213, 245, 245, 247, 255, 259, 259, 264, 267, 294, 294, 340, 340, 367, 367, 398, 398, 431, 444, 481, 486, 525, 549, 573, 573, 583, 583, 731, 743, 812, 853], "ζ = 1/2": [42, 42, 71, 71, 74, 77, 102, 104, 104, 117, 120, 120, 151, 151, 151, 151, 167, 167, 170, 170, 175, 203, 203, 218, 247, 247, 252, 255, 256, 256, 260, 264, 302, 302, 334, 334, 369, 369, 397, 397, 436, 439, 482, 486, 526, 549, 573, 573, 583, 583, 733, 741, 812, 853]}}, "density_of_states": {"bin_width_cm-1": 50, "percent_of_modes": [1, 10, 12, 15, 13, 10, 5, 7, 4, 4, 5, 4, 3, 1, 3, 0, 4, 0]}, "mean_frequency_cm-1": 307, "mean_frequency_by_element_cm-1": {"K": 101, "Na": 229, "Pr": 136, "Nb": 275, "O": 405}, "debye_temperature_of_the_mean_frequency_K": 590, "widest_gap_cm-1": 60, "branch_groups": [{"branches": 50, "range_cm-1": [0, 685], "kinetic_energy_percent": {"O": 53, "K": 12, "Na": 12, "Pr": 12, "Nb": 11}}, {"branches": 2, "range_cm-1": [696, 745], "kinetic_energy_percent": {"O": 89, "Nb": 11}}, {"branches": 2, "range_cm-1": [805, 853], "kinetic_energy_percent": {"O": 91}}], "zero_point_energy_meV_per_atom": 57.2, "vibrational_free_energy_meV_per_atom": {"50 K": 57, "100 K": 55, "200 K": 42, "298 K": 22, "600 K": -79, "1000 K": -269}, "vibrational_entropy_J_per_K_mol_atoms": {"50 K": 2.1, "100 K": 6.9, "200 K": 16.3, "298 K": 23.7, "600 K": 39.2, "1000 K": 51.4}, "isochoric_heat_capacity_J_per_K_mol_atoms": {"50 K": 4.2, "100 K": 10.1, "200 K": 16.9, "298 K": 20.2, "600 K": 23.5, "1000 K": 24.4}, "isochoric_specific_heat_at_298_K_J_per_g_K": 0.483, "mean_on_site_force_constant_N_per_m": {"K": 28, "Na": 75, "Pr": 195, "Nb": 633, "O": 191}, "rms_displacement_along_one_axis_at_298_K_Å": {"K": 0.163, "Na": 0.095, "Pr": 0.075, "Nb": 0.07, "O": 0.098}, "rms_displacement_along_one_axis_at_0_K_Å": {"K": 0.07, "Na": 0.059, "Pr": 0.033, "Nb": 0.033, "O": 0.06}, "rms_displacement_by_axis_at_298_K_Å": {"K": {"c": 0.214, "perpendicular to c": 0.131}, "Na": {"c": 0.093, "perpendicular to c": 0.096}, "Pr": {"c": 0.084, "perpendicular to c": 0.069}, "Nb": {"c": 0.067, "perpendicular to c": 0.071}, "O": {"c": 0.11, "perpendicular to c": 0.092}}}, "structure": {"origin_choice": 2, "cell": {"a": 5.766, "c": 8.26}, "sites": [["K", "2a", 0.75, 0.25, 0], ["Na", "2c", 0.25, 0.25, 0.2411], ["Pr", "2b", 0.75, 0.25, 0.5], ["Nb", "2c", 0.25, 0.25, 0.7454], ["O", "2c", 0.25, 0.25, 0.9675], ["O", "8j", 0.0207, 0.0207, 0.6745]], "relaxed_in": "r²SCAN", "starting_structure": "a calculated one from the Materials Project"}, "ground_state": {"method": "r²SCAN", "program": "our DFT code", "energy_above_hull_meV_per_atom": 0, "magnetic_order_without_4f_moments": "none"}, "notes_on_the_results": {"notes": ["The zone's boundary is listed only where a wave doubles the cell. The softest mode there has 65% of its kinetic energy on K and 19% on O, and moves the atoms mostly along c. K moves furthest."]}, "run_times": {"this_property": ["Our DFT code, r²SCAN single point, 15 runs (18 atoms, 32 k-points): 11 to 30 s each on 4 vCPUs (AMD EPYC), summing to 5.6 min.", "Our DFT code, r²SCAN single point, 49 runs: from 12 s (36 atoms, 16 k-points) to 43 s (72 atoms, 8 k-points) on 16 vCPUs (AMD EPYC), summing to 18 min.", "Our DFT code, r²SCAN DFPT permittivity and Born charges with their ground state (18 atoms, 36 k-points): 50 s on 16 vCPUs (AMD EPYC).", "phonopy, phonon spectrum and thermal properties from given force constants (18 atoms): 3 s on 4 vCPUs (AMD EPYC).", "phonopy, phonon density of states from given force constants (18 atoms): 2 s on 4 vCPUs (AMD EPYC).", "phonopy, phonon dispersion from given force constants (18 atoms): 2 s on 4 vCPUs (AMD EPYC).", "Together these used 5.5 vCPU-hours."]}}